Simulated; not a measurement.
{"subject": "Segregation of As in place of Si to the (111) twin boundary of NiSi (MnP type)", "series": ["Guests in place of Si at the (111) twin boundary of NiSi (MnP type), in which the guest changes", "As in place of Si at the grain boundaries of NiSi (MnP type), in which the boundary changes"], "method": "Plane-wave PAW r²SCAN, at a cutoff of 480 eV, with no spin–orbit coupling, zero-point energy or entropy. The periodic cell has 240 sites and one guest for every 1.14 nm² of the boundary, 10.1 Å from its images. Its size is fixed, and its second boundary, whose atoms are held, is 12.7 Å away. The learned potential PET-MAD proposed forms at the boundary from 36 starts. r²SCAN relaxed 5 of those forms, mostly the likeliest to be lowest. The perfect crystal, in a cell of 96 sites, was searched likewise. Throughout, the perfect crystal included, the guest replaces one Si atom. It may prefer another sort of site, which isn't compared here. A guest beside a vacancy wasn't tried, and a large one may lie lower there. Relaxations ran to 0.015 eV/Å, looser than the program's default, on 4 k-points with a Gaussian smearing of 0.25 eV. Each energy is a single point on 21 k-points, at a smearing of 0.15 eV, with a search for lower electronic states, extrapolated to no smearing. In those the program solves a few k-points and interpolates to the rest, which isn't its default, and the search's trials take a coarser mesh. The other cells' meshes are about as dense. The other methods are such single points on r²SCAN's lowest structures, scaled to their own volume of NiSi: PBEsol (360 eV, lengths × 0.9978) and RPBE (360 eV, lengths × 1.0162). Neighbours are an element's atoms up to 1.25 times as far as its nearest. A Bader charge is left out where the program warned that the basins are ill-defined. A segregation energy is a form's energy less that of the guest's lowest form in the perfect crystal, so a negative one means that the boundary binds it. Whether the guest would dissolve or precipitate isn't tested.", "known_errors": "In our tests on 6 cases in conducting compounds, twice the area moved the lowest segregation energy by 0.03 eV on average (3% of the mean size, and at most 0.05 eV), and the change in the work of separation by 0.02 eV on average (2% of the mean size, and at most 0.03 eV). Harder searches on other potentials found a form over 0.05 eV lower, in the bulk or at the boundary, in 1 of 20 random cases, and on the faces in 1 of 20. The wider cells were of NiAl, RuAl and TiN, the searches were in those, ZrN and TaN, and neither had a silicide or an antisite.", "lab_check": "Too few measurements could be compared to pass or fail our segregation energies in conducting compounds. Against the only one, a loosely measured free energy in NiAl, r²SCAN bound the guest too strongly, by 438% of the measured size.", "clean_boundary": {"method": "r²SCAN", "crystal": "MnP type", "disorientation_deg": 83.43, "energy_J_m2": 0.748, "excess_volume_A": 0.21, "work_of_separation_J_m2": 3.09, "roomiest_hole_radius_A": 2.15, "roomiest_hole_radius_in_the_bulk_A": 1.93, "repeat_in_coincidence_cells": 1, "found_by": "A search of 1,863 trials on interatomic potentials, ranked by the learned PET-MAD, varied the grains' slide, the boundary's number of atoms and its repeat, at the crystal's composition. r²SCAN relaxed the lowest candidates, and this is the lowest of those that ended soundly, or the simplest that ties with it."}, "in_the_perfect_crystal": [{"form": "in place of Si", "r²SCAN": {"site_without_the_guest": {"neighbours": "6 Ni at a mean 2.34 Å and 4 Si at a mean 2.91 Å", "Voronoi_volume_A3": 12.3}, "guest_to_neighbours_A": {"Ni": [2.29, 2.34, 2.35, 2.39, 2.42, 2.42], "Si": [2.71, 2.71, 3.16, 3.21, 3.34, 3.34, 3.35, 3.35, 3.36, 3.36]}, "guest_Voronoi_volume_A3": 12.9, "largest_move_of_the_host_A": 0.05, "guest_Bader_charge_e": -0.16}}], "at_the_boundary": [{"form": "in place of Si, 1.6 Å from the plane", "such_places_per_nm2": 5.25, "r²SCAN": {"site_without_the_guest": {"neighbours": "6 Ni at a mean 2.35 Å and 3 Si at a mean 2.80 Å", "Voronoi_volume_A3": 12.5}, "guest_to_neighbours_A": {"Ni": [2.34, 2.35, 2.36, 2.41, 2.42, 2.44], "Si": [2.67, 2.76, 3.17, 3.3, 3.3, 3.32]}, "guest_Voronoi_volume_A3": 13.2, "largest_move_of_the_host_A": 0.1, "segregation_energy_eV": -0.31}}, {"form": "in place of Si, 1.1 Å from the plane", "such_places_per_nm2": 5.25, "r²SCAN": {"site_without_the_guest": {"neighbours": "5 Ni at a mean 2.35 Å and 2 Si at a mean 2.41 Å", "Voronoi_volume_A3": 12.8}, "guest_to_neighbours_A": {"Si": [2.28, 2.66], "Ni": [2.28, 2.34, 2.38, 2.39, 2.59]}, "guest_Voronoi_volume_A3": 13.6, "largest_move_of_the_host_A": 0.1, "guest_Bader_charge_e": -0.57, "segregation_energy_eV": -0.29}}, {"form": "in place of Si, 1.3 Å from the plane (the roomiest site)", "such_places_per_nm2": 5.25, "r²SCAN": {"site_without_the_guest": {"neighbours": "5 Ni at a mean 2.31 Å and 6 Si at a mean 2.95 Å", "Voronoi_volume_A3": 13.1}, "guest_to_neighbours_A": {"Ni": [2.27, 2.31, 2.34, 2.38, 2.42], "Si": [2.71, 2.72, 2.74, 3.22, 3.31, 3.33, 3.34, 3.39]}, "guest_Voronoi_volume_A3": 13.8, "largest_move_of_the_host_A": 0.08, "guest_Bader_charge_e": -0.16, "segregation_energy_eV": -0.22}}, {"form": "in place of Si, 1.3 Å from the plane", "such_places_per_nm2": 5.25, "r²SCAN": {"site_without_the_guest": {"neighbours": "6 Ni at a mean 2.35 Å and 3 Si at a mean 2.79 Å", "Voronoi_volume_A3": 12.5}, "guest_to_neighbours_A": {"Ni": [2.33, 2.35, 2.36, 2.37, 2.37, 2.51], "Si": [2.68, 2.73, 3.18, 3.26, 3.28]}, "guest_Voronoi_volume_A3": 13.2, "largest_move_of_the_host_A": 0.09, "guest_Bader_charge_e": -0.16, "segregation_energy_eV": -0.15}}, {"form": "in place of Si, 3.5 Å from the plane (the tightest site)", "such_places_per_nm2": 5.25, "r²SCAN": {"site_without_the_guest": {"neighbours": "6 Ni at a mean 2.32 Å and 6 Si at a mean 3.04 Å", "Voronoi_volume_A3": 12.1}, "guest_to_neighbours_A": {"Ni": [2.28, 2.29, 2.34, 2.37, 2.4, 2.45], "Si": [2.69, 2.75, 3.17, 3.22, 3.3, 3.32, 3.33, 3.33, 3.34, 3.36]}, "guest_Voronoi_volume_A3": 12.7, "largest_move_of_the_host_A": 0.05, "guest_Bader_charge_e": -0.13, "segregation_energy_eV": -0.02}}], "lowest_form": {"segregation_energy_eV": {"r²SCAN": -0.31, "PBEsol": -0.27, "RPBE": -0.25}, "agreement": "The methods agree on the sign. In r²SCAN, PBEsol and RPBE the boundary binds the guest. They span 0.06 eV, or 19% of the largest."}, "cohesion": {"method": "The cell is parted at the weakest cut that was found for the clean boundary (others may be as weak) by 13 Å of vacuum, with a dipole correction, and relaxed. The change in the work of separation is the guest's energy on the faces less that in its lowest form at the boundary (Rice and Wang's measure), so a positive one strengthens it and a negative one embrittles it. This is ideal brittle parting, with no plasticity, and it matters only as far as the guest gathers there. r²SCAN relaxed 5 of the potential's forms on the faces.", "lab_check": "Too few measurements could be compared to pass or fail our changes to cohesion in conducting compounds. r²SCAN had the right sign for 0 of 2 guests that mechanical tests find to strengthen NiAl's boundaries, or for 2 of 2 with the guest left where the cut finds it. No other compound was checked.", "with_the_guest_in_its_lowest_form_on_or_just_under_either_face": {"form": "in place of Si, 0.3 Å beyond the outermost plane of a face that ends in Ni and Si", "r²SCAN": {"site_without_the_guest": {"neighbours": "4 Ni at a mean 2.30 Å and 1 Si at a mean 2.45 Å"}, "guest_off_that_site_A": 0.33, "guest_to_neighbours_A": {"Ni": [2.35, 2.41, 2.48, 2.51], "Si": [2.58]}, "largest_move_of_the_host_A": 0.07, "guest_Bader_charge_e": -0.15, "change_in_work_function_eV": 0.04, "segregation_energy_eV": -1.4}, "change_in_work_of_separation_eV_per_guest": {"r²SCAN": -1.09, "PBEsol": -1.04, "RPBE": -1.06}, "at_this_coverage": {"r²SCAN": {"J_m2": -0.15, "percent_of_the_clean_work": -4.9}}, "agreement": "The methods agree on the sign. In r²SCAN, PBEsol and RPBE it lowers the work of separation of the boundary. They span 0.05 eV, or 5% of the largest."}, "with_the_guest_left_where_that_cut_finds_it": {"form": "1.0 Å beyond the outermost plane of a face that ends in Ni, with one Si site left empty on the other face", "r²SCAN": {"site_without_the_guest": {"neighbours": "4 Ni at a mean 2.37 Å and 2 Si at a mean 2.57 Å"}, "guest_to_neighbours_A": {"Ni": [2.34, 2.38, 2.56], "Si": [2.5, 2.74]}, "largest_move_of_the_host_A": 0.69, "guest_Bader_charge_e": -0.28, "change_in_work_function_eV": 0.1, "segregation_energy_eV": -1.12}, "change_in_work_of_separation_eV_per_guest": {"r²SCAN": -0.81, "PBEsol": -0.58, "RPBE": -0.83}, "at_this_coverage": {"r²SCAN": {"J_m2": -0.11, "percent_of_the_clean_work": -3.7}}, "agreement": "The methods agree on the sign. In r²SCAN, PBEsol and RPBE it lowers the work of this parting, which isn't the easiest. They span 0.25 eV, or 30% of the largest."}}, "structure": {"about": "The lowest form at the boundary, relaxed in r²SCAN, in Å, from the guest outwards. The boundary is normal to z.", "cell": [[10.385, 6.233, 0.0], [-7.94, 6.233, 0.0], [0.0, 0.0, 25.423]], "atoms": "As 0.00 0.00 0.00; Ni 0.44 1.59 1.67; Ni -0.72 -2.22 0.32; Ni -1.78 1.54 0.08; Ni 0.05 0.34 -2.39; Ni 1.39 -0.99 1.71; Ni 2.24 0.35 -0.91; Si -2.52 -0.70 0.51; Si -0.68 -1.87 -1.91; Si 2.14 2.32 0.30; Si 1.51 -2.91 0.35; Si -2.19 1.12 -2.20; Si -0.03 0.00 3.32; Si -0.33 3.35 0.33; Si 1.78 -1.19 -2.64; Si 1.47 2.10 -2.27; Ni -0.78 2.89 -2.05; Si -2.42 -0.65 2.77; Ni -0.71 -2.20 2.93; Si 3.67 -0.66 0.50; Ni -2.93 -2.18 -1.14; Ni -1.76 1.55 3.19; Ni 3.16 -2.17 -1.12; Ni -3.91 0.34 -0.88; Ni 1.05 -3.34 -2.04; Ni -2.08 -0.89 -3.37; Si 2.13 2.32 2.98; Ni 1.34 4.06 -1.12; Si 1.51 -2.92 2.96; Si -0.33 3.35 2.95; Si -2.16 -3.92 0.29; Ni 4.35 1.54 0.08; Si -3.99 2.31 0.29; Si 3.67 -0.66 2.76; Si 3.95 1.11 -2.20; Ni 2.20 0.33 4.12; Ni 0.07 -4.69 0.08; Si -0.35 -0.15 -4.69; Ni 1.04 1.62 -4.55; Ni -1.09 -3.40 -3.64; Ni -4.75 -0.97 1.64; Si -4.34 -1.19 -2.63; Ni 4.04 -0.90 -3.36; Ni 1.91 -0.92 -4.92; Si -2.15 -3.92 2.96; Si -0.66 3.15 -4.33; Ni 3.58 4.04 0.33; Si -4.60 -2.89 0.33; Si 1.17 -3.09 -4.33; Ni -2.92 2.85 -3.62; Si -3.98 2.32 2.97; Si -0.66 -1.83 5.14; Si -2.80 -4.16 -2.27; Si -4.65 2.10 -2.27; Si -0.34 -5.14 -2.18; Ni 3.19 2.85 -3.63; Si -2.81 0.86 -4.78; Ni 4.35 1.54 3.19; Ni 0.06 0.34 5.65; Ni 0.07 -4.70 3.19; Si -0.05 5.04 -2.62; Ni -3.91 0.33 4.12; Ni -2.93 -2.18 4.39; Ni 5.40 -2.21 0.33; Ni 3.18 -2.18 4.40; Si 3.30 0.85 -4.77; Si 1.84 5.57 0.50; Si -2.17 1.10 5.45; Si 5.44 -1.83 -1.87; Si 6.08 0.00 -0.03; Si 1.47 2.08 5.53; Ni -0.78 2.89 5.31; Ni -5.67 1.56 1.64; Ni 1.34 4.05 4.39; Si -6.13 0.00 -0.03; Ni 3.57 4.03 2.93; Si -4.60 -2.90 2.94; Si -2.50 -2.45 -5.13; Ni -0.24 -2.14 -5.84; Si 1.78 -1.19 5.89; Ni 1.05 -3.35 5.31; Ni -1.08 1.60 -6.10; Ni 5.33 2.89 -2.05; Si 1.84 5.57 2.76; Ni -6.05 0.34 -2.37; Ni 5.40 -2.20 2.93; Ni -4.20 -0.91 -4.92; Ni 6.17 0.34 -2.37; Si 1.78 3.79 -5.13; Ni 2.20 5.33 -3.36; Si 3.61 -2.44 -5.13; Si 3.93 1.10 5.44; Si 6.08 0.00 3.29; Ni 6.55 1.57 1.63; Si -6.14 0.00 3.30; Ni -5.06 1.62 -4.55; Ni -2.07 -0.90 6.63; Si 1.17 1.89 -6.84; Ni 0.07 5.31 -4.91; Ni -3.23 -4.62 -4.55; Si -6.77 -1.83 -1.87; Si -4.94 -3.09 -4.34; Si -0.98 -5.39 -4.77; Si -0.98 -0.40 -7.28; Si -4.33 -1.19 5.88; Si 5.76 -0.15 -4.69; Ni -2.07 4.09 -5.84; Si -2.81 -4.15 5.52; Si 1.48 -1.38 -7.20; Si -0.34 -5.14 5.45; Si -4.64 2.08 5.52; Ni 2.89 0.36 -7.09; Ni 0.74 -4.63 -6.09; Si 5.45 -1.83 5.14; Ni 7.48 -0.96 1.63; Ni -1.09 -3.39 6.88; Si -0.05 5.05 5.88; Ni -3.22 0.36 -7.09; Ni 4.04 -0.90 6.63; Si -0.35 -0.15 7.96; Si -6.46 -0.15 -4.69; Ni -2.92 2.84 6.88; Ni 1.04 1.62 7.81; Ni 5.33 2.88 5.31; Ni 5.02 1.60 -6.10; Ni -2.38 -2.18 -7.42; Ni 3.19 2.84 6.88; Si -0.66 3.15 7.59; Ni -6.05 0.34 5.64; Si 1.17 -3.09 7.60; Ni 8.31 0.33 -0.86; Ni 6.17 0.34 5.63; Si -2.50 2.53 -7.58; Ni 1.91 -0.92 8.17; Si -0.66 -3.70 -7.58; Si -2.81 0.85 8.03; Ni 3.73 -2.19 -7.41; Ni 0.75 0.37 -8.60; Si -4.94 1.89 -6.84; Ni 1.90 4.05 -7.41; Si -4.63 -1.38 -7.20; Si -3.11 -4.35 -6.84; Si -0.35 4.85 -7.20; Si -6.77 -1.83 5.14; Si 3.30 0.85 8.03; Si 3.61 2.53 -7.58; Ni 2.20 5.33 6.63; Ni -0.22 2.88 -8.33; Ni -6.34 -2.14 -5.85; Si 5.12 -0.40 -7.28; Si -2.50 -2.45 8.39; Ni 1.61 -3.35 -8.33; Ni -4.20 -0.92 8.17; Ni 8.31 0.33 4.12; Ni -1.38 -5.87 -7.08; Ni -0.24 -2.14 9.10; Si 1.78 3.79 8.39; Ni -5.06 1.62 7.81; Si 3.61 -2.45 8.39; Ni -1.09 1.60 9.35; Si -4.94 -3.08 7.59; Ni -3.23 -4.62 7.81; Ni -1.40 -0.84 -9.53; Si -0.98 -5.38 8.03; Ni 0.07 5.32 8.17; Si 5.76 -0.15 7.95; Si 2.97 0.70 -9.43; Si 0.82 -1.62 -9.75; Si -3.14 0.70 -9.43; Ni -4.50 -3.35 -8.33; Si -0.72 1.36 -9.95; Ni -5.36 0.37 -8.60; Si -7.09 -0.40 -7.27; Ni -2.07 4.09 9.10; Si -6.46 -0.15 7.95; Si 1.17 1.89 10.10; Ni -0.62 -3.33 -9.78; Ni 0.75 -4.64 9.35; Ni -2.45 2.91 -9.78; Si -2.84 -2.63 -9.78; Si 1.44 3.60 -9.78; Si -0.99 -0.40 10.53; Si 3.27 -2.63 -9.78; Si 1.48 -1.38 10.45; Ni 4.71 -0.84 -9.53; Ni 5.02 1.60 9.35; Ni 2.89 0.36 10.34; Ni -3.22 0.36 10.34; Si -1.01 4.62 -9.75; Ni 3.65 2.91 -9.78; Ni 6.86 0.37 -8.60; Si -1.30 -5.53 -9.43; Ni -2.38 -2.19 10.67; Si -5.29 -1.62 -9.75; Ni -6.34 -2.14 9.10; Ni 1.58 1.67 -11.08; Si -4.94 1.89 10.09; Si 5.38 1.36 -9.95; Ni 2.51 -0.87 -11.08; Si -2.50 2.53 10.84; Si -3.11 -4.34 10.09; Si -0.67 -3.71 10.84; Ni 3.73 -2.18 10.67; Si -4.63 -1.38 10.45; Si -0.35 4.85 10.45; Ni 1.90 4.05 10.67; Ni -3.60 -0.87 -11.08; Si 3.61 2.53 10.84; Si 5.12 -0.40 10.53; Ni 0.75 0.37 11.86; Ni -0.22 2.88 11.58; Ni -1.38 -5.87 10.34; Ni -4.53 1.67 -11.08; Si -6.83 1.36 -9.95; Ni -7.51 -0.84 -9.53; Ni 1.61 -3.35 11.58; Ni -2.70 -4.57 -11.08; Si -0.72 1.36 -12.22; Ni 0.68 5.37 -11.08; Si 0.82 -1.62 -12.42; Si -7.09 -0.40 10.53; Ni -1.40 -0.84 -12.64; Ni -0.62 -3.33 -12.38; Ni -4.50 -3.35 11.58; Ni -2.45 2.91 -12.38; Si -2.84 -2.63 -12.38; Si 1.44 3.60 -12.38; Ni -5.36 0.37 11.85; Si 2.97 0.70 12.69; Si 3.27 -2.63 -12.38; Si -3.14 0.70 12.69; Ni 3.65 2.91 -12.38; Si -1.01 4.62 -12.42; Si 5.38 1.36 -12.22; Ni 4.71 -0.84 -12.64; Si -5.29 -1.62 -12.42; Ni 6.86 0.37 11.85; Si -1.30 -5.53 12.69; Si -6.83 1.36 -12.22; Ni -7.51 -0.84 -12.64"}, "run_times": ["relaxations with the learned potential PET-MAD, which propose the guest's sites, 3 runs (96 to 240 atoms): 75 to 185 s each on 16 vCPUs (AMD EPYC, Intel Xeon).", "r²SCAN relaxation, 2 runs (96 atoms): 96 to 98 s each on 8 vCPUs (AMD EPYC).", "r²SCAN single point, with a search for lower electronic states, in the DFT code, 2 runs (96 atoms): 336 to 448 s each on 8 vCPUs (AMD EPYC).", "PBEsol stresses of the perfect crystal, for its lattice, in the DFT code (8 atoms): 54 s on 16 vCPUs (AMD EPYC).", "PBEsol single point, with a search for lower electronic states, in the DFT code, 2 runs (96 atoms): 165 to 213 s each on 8 vCPUs (AMD EPYC).", "RPBE stresses of the perfect crystal, for its lattice, in the DFT code (8 atoms): 49 s on 16 vCPUs (AMD EPYC).", "RPBE single point, with a search for lower electronic states, in the DFT code, 2 runs (96 atoms): 156 to 259 s each on 8 vCPUs (AMD EPYC).", "r²SCAN relaxation, 2 runs (240 atoms): 13 to 20 s each on one H200.", "r²SCAN relaxation, 6 runs (240 atoms): 188 to 473 s each on 16 vCPUs (AMD EPYC, Intel Xeon).", "r²SCAN single point, with a search for lower electronic states, in the DFT code, 6 runs (240 atoms): 59 to 122 s each on one H100.", "r²SCAN single point, with a search for lower electronic states, in the DFT code, 2 runs (240 atoms): 1,283 to 1,518 s each on 32 vCPUs (AMD EPYC, Intel Xeon).", "PBEsol single point, with a search for lower electronic states, in the DFT code, 3 runs (240 atoms): 35 to 46 s each on one H100.", "PBEsol single point, with a search for lower electronic states, in the DFT code, 2 runs (240 atoms): 35 to 40 s each on one H200.", "RPBE single point, with a search for lower electronic states, in the DFT code, 3 runs (240 atoms): 35 to 53 s each on one H100.", "RPBE single point, with a search for lower electronic states, in the DFT code, 2 runs (240 atoms): 29 to 43 s each on one H200.", "r²SCAN relaxation, 7 runs (240 atoms): 16 to 23 s each on one H100.", "r²SCAN single point, with a search for lower electronic states, in the DFT code (240 atoms): 107 s on one H200."]}